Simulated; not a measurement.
{"formula": "Cd3Se2S", "space_group": "Cc", "property": "Seebeck coefficient against doping and temperature", "of": {"carriers": "electrons"}, "method": {"name": "Boltzmann equation at a constant relaxation time, on HSE06's bands with spin–orbit coupling, as our own script fitted them to its levels and r²SCAN's", "program": "The DFT code and BoltzTraP2 26.3.1", "known_error": "In our only tests with gaps over 1 eV in r²SCAN, on three oxides and TiCoSb, whose gaps reach 2.2 eV, it fell short of all 14 measured coefficients, typically by a third."}, "notes": ["BoltzTraP2 interpolated the bands from 185 k-points that symmetry leaves distinct, and misses further points near the edges by about 1 meV.", "Each mass is that of one parabolic band with as many electrons and the same conductivity or Seebeck coefficient.", "The values without an axis are for grains of all orientations side by side. In so low a symmetry the axes are the conductivity's principal ones, which are found anew at each doping and temperature.", "While one sign of carrier conducts, the coefficient depends on how the relaxation time changes with energy, and not on its length. The second set of values has scattering in proportion to the density of states, which in doped crystals missed measurements by more, nearly always falling short, and sometimes had the wrong sign.", "The highest power factor is sought among the dopings of 10¹⁷ to 10²¹ per cm³ that give the coefficient the carriers' own sign, and leave the Fermi level within 0.5 eV of the gap.", "Doping only moves the Fermi level in the static crystal's bands, which is crude at 10²¹ per cm³. Phonon drag and polarons are left out, and whether the crystal can be so doped or so heated isn't calculated.", "The remaining notes are on the crystal's structure and ground state.", "The gap in r²SCAN+rVV10 is typically 20 to 30% too narrow, by our tests."], "caution": "Some of these results are doubtful; see the notes after them.", "values": {"net_doping_per_cm3": [1e+18, 1e+19, 1e+20, 1e+21], "seebeck_coefficient_microvolt_per_K": {"300 K": [-236, -84, -23, null], "600 K": [-326, -148, -45, null], "900 K": [-382, -196, -67, null]}, "seebeck_coefficient_with_scattering_by_density_of_states_microvolt_per_K": {"300 K": [-187, -50, -6, null], "600 K": [-271, -100, -14, null], "900 K": [-322, -139, -23, null]}, "seebeck_coefficient_by_axis_microvolt_per_K": {"best conducting": {"300 K": [-236, -83, -23, null], "600 K": [-326, -148, -45, null], "900 K": [-382, -195, -67, null]}, "second": {"300 K": [-236, -84, -23, null], "600 K": [-326, -148, -45, null], "900 K": [-382, -196, -67, null]}, "third": {"300 K": [-236, -84, -22, null], "600 K": [-326, -148, -45, null], "900 K": [-382, -196, -67, null]}}, "conductivity_over_relaxation_time_1e18_per_ohm_m_s": {"300 K": [0.2, 1.9, 13, null], "600 K": [0.19, 1.8, 13, null], "900 K": [0.18, 1.7, 13, null]}, "conductivity_over_relaxation_time_by_axis_1e18_per_ohm_m_s": {"best conducting": {"300 K": [0.21, 1.9, 14, null], "600 K": [0.19, 1.8, 13, null], "900 K": [0.18, 1.7, 13, null]}, "second": {"300 K": [0.2, 1.9, 13, null], "600 K": [0.19, 1.8, 13, null], "900 K": [0.18, 1.7, 13, null]}, "third": {"300 K": [0.2, 1.9, 13, null], "600 K": [0.19, 1.8, 13, null], "900 K": [0.18, 1.7, 13, null]}}, "undoped_seebeck_coefficient_microvolt_per_K": {"900 K": -650}, "undoped_seebeck_coefficient_with_scattering_by_density_of_states_microvolt_per_K": {"900 K": -887}, "undoped_seebeck_coefficient_by_axis_microvolt_per_K": {"best conducting": {"900 K": -622}, "second": {"900 K": -658}, "third": {"900 K": -672}}, "undoped_conductivity_over_relaxation_time_1e18_per_ohm_m_s": {"900 K": 0.00025}, "undoped_conductivity_over_relaxation_time_by_axis_1e18_per_ohm_m_s": {"best conducting": {"900 K": 0.00026}, "second": {"900 K": 0.00025}, "third": {"900 K": 0.00025}}, "undoped_carriers_of_each_sign_per_cm3": {"900 K": 1200000000000000.0}, "fermi_level_above_the_conduction_band_bottom_eV": {"300 K": [0.0, 0.12, 0.47, null], "600 K": [-0.06, 0.1, 0.46, null], "900 K": [-0.15, 0.06, 0.45, null]}, "conductivity_mass_in_electron_masses": {"300 K": [0.14, 0.15, 0.21, null], "600 K": [0.15, 0.16, 0.21, null], "900 K": [0.16, 0.17, 0.22, null]}, "seebeck_mass_in_electron_masses": {"300 K": [0.13, 0.14, 0.16, null], "600 K": [0.13, 0.14, 0.16, null], "900 K": [0.14, 0.14, 0.16, null]}, "highest_power_factor_over_relaxation_time_1e10_W_per_m_K2_s": {"300 K": 1.4, "600 K": 3.9, "900 K": 7.1}, "doping_at_that_power_factor_per_cm3": {"300 K": 4e+18, "600 K": 1e+19, "900 K": 2e+19}, "seebeck_coefficient_at_that_power_factor_microvolt_per_K": {"300 K": -135, "600 K": -133, "900 K": -135}, "gap_of_these_bands_eV": 1.6}, "structure": {"cell": {"a": 7.366, "b": 12.766, "c": 7.362, "beta": 109.42}, "sites": [["Cd", "4a", 0, 0.0779, 0], ["Cd", "4a", 0.0025, 0.2439, 0.5121], ["Cd", "4a", 0.0154, 0.4163, 0.0131], ["Se", "4a", 0.3802, 0.084, 0.1332], ["Se", "4a", 0.3814, 0.2524, 0.6327], ["S", "4a", 0.3809, 0.4185, 0.1338]], "relaxed_in": "r²SCAN+rVV10", "starting_structure": "a calculated one from the Alexandria database"}, "ground_state": {"method": "r²SCAN+rVV10", "program": "dft", "energy_above_hull_meV_per_atom": 3, "magnetic_order": "none"}, "notes_on_the_results": {"notes": ["The bands are r²SCAN's, corrected by a fit to HSE06's own levels at 38 k-points. Near the edges the fit misses a point that is left out of it by about 4 meV, on average.", "The bands have a gap of 1.60 eV, against a gap of 1.13 eV in r²SCAN with spin–orbit coupling.", "Within 0.3 eV of their bottom, the conduction bands have minima at Γ (one valley).", "The undoped values hang on the gap, and the coefficient above all on the assumption that electrons and holes have the same relaxation time. At 900 K they hold only for a perfect crystal, since a real one's defects can outnumber so few carriers. At 900 K the coefficient can be tens of μV/K off, since the sums count no state over 18 kT from the Fermi level. At 300 and 600 K the gap is too wide for the sums to give them.", "A null Seebeck coefficient at one doping is where the Fermi level would lie over 0.5 eV beyond the gap, which wasn't calculated."]}, "run_times": {"this_property": ["r²SCAN single point, 2 runs (12 atoms): 14 s (3×3×3 k-mesh) and 37 s (5×5×5 k-mesh) on 4 vCPUs (AMD EPYC).", "r²SCAN single point with band energies (12 atoms, 3×3×3 k-mesh, bands at 78 k-points): 16 s on 16 vCPUs (AMD EPYC).", "r²SCAN single point with band energies (12 atoms, 3×3×3 k-mesh, bands at 11 k-points): 18 s on 4 vCPUs (AMD EPYC).", "r²SCAN+SOC single point with band energies, 6 runs (12 atoms, 3×3×3 k-mesh): from 18 s (bands at 5 k-points) to 83 s (bands at 71 k-points) on 16 vCPUs, summing to 4.0 min.", "Gaussian-process model of a hybrid's correction to the bands, 3 runs: 2 to 3 s each on 4 vCPUs (AMD EPYC), summing to 7 s.", "HSE06+SOC single point with band energies, 5 runs (12 atoms, 18 k-points, bands at 6 k-points, light settings): 1.8 to 2.2 min each on 32 vCPUs, summing to 9.9 min.", "BoltzTraP2, band interpolation and Boltzmann transport (12 atoms, 14 bands, 185 irreducible k-points): 22 s on 4 vCPUs (AMD EPYC).", "BoltzTraP2, band interpolation and search for valleys (12 atoms, 14 bands, 185 irreducible k-points): 14 s on 4 vCPUs (AMD EPYC).", "Together these used 6.5 vCPU-hours."]}}